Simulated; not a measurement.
{"formula": "Rh4Ir4Pt", "space_group": "I4/mmm", "property": "relaxed structure and formation energy", "method": {"name": "r²SCAN", "program": "our DFT code", "known_error": "On alloys and other crystals with few anions or none in our tests, it missed measured formation enthalpies by 0.05 eV per atom and volumes by 1.5% on average. Its competing phases and elements may have used any of our builds. Put on one zero, their energies agreed within 0.13 meV per atom in nine of ten, but about one magnetic run in fifty ended in another state."}, "notes": ["A learned potential took the relaxation's first steps, and DFT finished it. No distortion of lower symmetry was looked for, except any that an order of spins or orbitals brings, so the crystal may be unstable against one.", "The values with spin–orbit coupling rest on a further run, with no atom moved. All the others leave it out. In our tests on six compounds, our DFT code and VASP differed by 0.01 eV per atom on average in the coupling's effect on the formation energy.", "The hull is built from a list of measured and predicted phases of these elements, in the same method. Most of those were relaxed by a learned potential and then loosely by DFT, which in a few left the potential's cell as it was.", "In our tests the cohesive energies of 22 transition metals missed by 0.4 eV per atom on average, and a compound carries its elements' errors in proportion.", "The states at the Fermi level are averaged over about 0.1 eV.", "The formation energy is relative to fcc Rh, fcc Ir and fcc Pt.", "Our list of phases has no other structure of this formula, so none was compared."], "structure": {"cell": {"a": 8.135, "c": 3.833}, "sites": [["Rh", "8i", 0.3332, 0, 0], ["Ir", "8h", 0.3308, 0.3308, 0], ["Pt", "2a", 0, 0, 0]], "relaxed_in": "r²SCAN", "before_relaxation": {"source": "a calculated one from the Alexandria database", "space_group": "I4/mmm", "cell": {"a": 8.207, "c": 3.868}, "sites": [["Rh", "8i", 0.3329, 0, 0], ["Ir", "8h", 0.331, 0.331, 0], ["Pt", "2a", 0, 0, 0]]}}, "values": {"formation_energy_eV_per_atom": -0.006, "energy_above_hull_meV_per_atom": 31, "cohesive_energy_eV_per_atom": 6.22, "band_gap_eV": 0.0, "states_at_fermi_level_per_eV_per_atom": 1.15, "unenhanced_sommerfeld_coefficient_mJ_per_K2_per_mol_of_atoms": 2.71, "density_g_per_cm3": 18.01, "volume_Å3_per_atom": 14.09, "magnetic_order": "none", "formation_energy_with_spin_orbit_eV_per_atom": -0.017, "band_gap_with_spin_orbit_eV": 0.0, "states_at_fermi_level_with_spin_orbit_per_eV_per_atom": 1.16, "dimensions_of_bonding": 3, "is_polar": false, "nearest_neighbours_Å": {"Ir–Ir": 2.67, "Rh–Ir": 2.69, "Rh–Pt": 2.71}, "neighbours": {"Rh": "6 Ir (2 at 2.69 and 4 at 2.71 Å), 1 Pt at 2.71 Å and 5 Rh at 2.71 Å [cuboctahedron]", "Ir": "4 Ir (2 at 2.67 and 2 at 2.75 Å), 6 Rh (2 at 2.69 and 4 at 2.71 Å) and 2 Pt at 2.73 Å [cuboctahedron]", "Pt": "4 Rh at 2.71 Å and 8 Ir at 2.73 Å [cuboctahedron]"}, "shortest_distances_of_other_pairs_Å": {"Pt–Pt": 3.83}, "lowest_mixture_of_other_formulas": [{"formula": "Rh2IrPt", "space_group": "P4/mmm", "share_of_atoms": 0.444, "formation_energy_eV_per_atom": -0.05, "structure_is_from": "our own calculations"}, {"formula": "Rh4Ir5", "space_group": "I4/mmm", "share_of_atoms": 0.333, "formation_energy_eV_per_atom": -0.028, "structure_is_from": "OQMD"}, {"formula": "RhIr2", "space_group": "Immm", "share_of_atoms": 0.222, "formation_energy_eV_per_atom": -0.027, "structure_is_from": "Alexandria"}], "energy_above_that_mixture_meV_per_atom": 31}, "notes_on_the_results": {"notes": ["No lower state came from starting with parallel or opposed spins."]}, "run_times": {"relaxation_and_ground_state": ["The learned potential PET-MAD, first guess at the structure, which DFT may not use (9 atoms): 13 s on 4 vCPUs (AMD EPYC).", "Our DFT code, r²SCAN single point, 17 runs: from 9 s (9 atoms, 360 k-points, light settings) to 36 s (18 atoms, 160 k-points, spin-polarised, light settings) on 4 vCPUs (AMD EPYC), summing to 5.8 min.", "Our DFT code, r²SCAN single point, 2 runs (spin-polarised, light settings): 18 s (9 atoms, 320 k-points) and 38 s (18 atoms, 180 k-points) on 16 vCPUs (AMD EPYC).", "Our DFT code, r²SCAN relaxation (9 atoms, 320 k-points, 5 steps): 17 s on 4 vCPUs (AMD EPYC).", "Our DFT code, r²SCAN single point with band energies (9 atoms, 360 k-points, bands at 159 k-points): 25 s on 4 vCPUs (AMD EPYC).", "Our DFT code, r²SCAN single point with density of states (9 atoms, 192 k-points, 1,536-point k-mesh for the density of states): 19 s on 4 vCPUs (AMD EPYC).", "Our DFT code, r²SCAN+SOC single point with density of states (9 atoms, 192 k-points, 1,536-point k-mesh for the density of states): 24 s on 16 vCPUs (AMD EPYC).", "Together these used 50 vCPU-minutes."]}}